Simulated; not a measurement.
{"formula": "Hf3ZrO8", "space_group": "P1", "property": "elastic stiffness", "method": {"name": "r²SCAN, from the stresses under strains of about 1% with the atoms relaxed, at 0 K", "program": "dft", "known_error": "In our tests of r²SCAN on semiconductors and insulators without moments, the bulk modulus was typically 6% from the measured one (167 crystals), and the shear modulus 4%, mostly too high (57)."}, "notes": ["The constants are the independent ones, in Voigt's notation, with x along a and y in the plane of a and b.", "The first three moduli are a polycrystal's, as Hill's means of Reuss's and Voigt's bounds, and they give the sound speeds and the Debye temperature. The hydrostatic bulk modulus is a single crystal's, in the limit of zero pressure. The minimum conductivity is Cahill's estimate of what vibrations alone would carry in the same solid fully disordered, at high temperature, and isn't the crystal's.", "An elastically stable crystal can still have unstable vibrations.", "The values leave out spin–orbit coupling.", "The remaining notes are on the crystal's structure and ground state.", "The gap in r²SCAN is typically 20 to 30% too narrow, by our tests."], "structure": {"cell": {"a": 5.041, "b": 5.069, "c": 5.256, "alpha": 90.09, "beta": 90.01, "gamma": 90.15}, "sites": [["Hf", "1a", 0, 0, 0], ["Hf", "1a", 0, 0.5007, 0.4353], ["Hf", "1a", 0.5346, 0.5004, 0.9356], ["Zr", "1a", 0.5329, 0.0008, 0.4989], ["O", "1a", 0.1954, 0.1417, 0.3358], ["O", "1a", 0.2008, 0.6429, 0.1035], ["O", "1a", 0.3369, 0.1406, 0.8374], ["O", "1a", 0.3373, 0.6371, 0.6027], ["O", "1a", 0.7301, 0.2514, 0.1981], ["O", "1a", 0.7312, 0.7498, 0.2353], ["O", "1a", 0.8069, 0.2504, 0.7001], ["O", "1a", 0.8076, 0.7491, 0.7367]], "relaxed_in": "r²SCAN", "starting_structure": "an ordered model of a disordered alloy, made by putting other elements into a structure from the Materials Project or the Crystallography Open Database and relaxing it with the learned potential PET-OMat"}, "values": {"bulk_modulus_GPa": 218, "shear_modulus_GPa": 115, "young_modulus_GPa": 294, "poisson_ratio": 0.28, "elastically_stable": true, "elastic_constants_GPa": {"C11": 410, "C12": 132, "C13": 146, "C22": 402, "C23": 110, "C33": 380, "C44": 91.1, "C55": 133, "C66": 94.1, "C14": 1.3, "C15": 2.1, "C16": 2.7, "C24": 1.5, "C25": 0.3, "C26": 2.7, "C34": -0.8, "C35": 0.1, "C36": 0.1, "C45": -0.6, "C46": -1.0, "C56": -1.4}, "density_g_per_cm3": 9.33, "hydrostatic_bulk_modulus_GPa": 218, "bulk_modulus_bounds_GPa": [218, 219], "shear_modulus_bounds_GPa": [113, 117], "universal_anisotropy_index": 0.18, "bulk_over_shear_modulus": 1.89, "young_moduli_along_x_y_z_GPa": [333, 348, 318], "linear_compressibilities_along_x_y_z_per_TPa": [1.34, 1.6, 1.66], "longitudinal_sound_speed_km_per_s": 6.31, "transverse_sound_speed_km_per_s": 3.52, "mean_sound_speed_km_per_s": 3.92, "debye_temperature_K": 521, "minimum_lattice_thermal_conductivity_W_per_m_K": 1.5}, "ground_state": {"method": "r²SCAN", "program": "dft", "energy_above_hull_meV_per_atom": 20, "magnetic_order": "none"}, "run_times": {"this_property": ["r²SCAN relaxation in a fixed cell for the elastic constants, 13 runs (12 atoms, 128 k-points): from 18 s (1 step) to 3.0 min (4 steps) on 4 vCPUs, summing to 18 min."]}}